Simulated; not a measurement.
{"material": "A free film of monoclinic (P2₁/c) Hf0.5Zr0.5O2 with (-111) faces, 5 layers of cations thick, at its crystal's own lattice, bare", "series": ["A free film of a compound in the phase monoclinic (P2₁/c) with (-111) faces, 5 layers of cations thick, at its crystal's own lattice, bare. What changes is the compound.", "A free film of monoclinic (P2₁/c) Hf0.5Zr0.5O2 with (-111) faces, at its crystal's own lattice, bare. What changes is the thickness.", "A free film of monoclinic (P2₁/c) Hf0.5Zr0.5O2 with (-111) faces, 5 layers of cations thick, bare. What changes is the strain.", "A free film of monoclinic (P2₁/c) Hf0.5Zr0.5O2 with (-111) faces, 5 layers of cations thick, at its crystal's own lattice, with both faces ended alike. What changes is the ending.", "A free film of monoclinic (P2₁/c) Hf0.5Zr0.5O2 with (-111) faces, 5 layers of cations thick, at its crystal's own lattice, bare. What changes is the cell, in which a larger one allows more reconstructions.", "A free film of Hf0.5Zr0.5O2 with faces that come from the fluorite cube's {111}, 5 layers of cations thick, at its crystal's own lattice, bare. What changes is the phase and its face.", "A free film of Hf0.5Zr0.5O2, about 1.5 nm thick, at its crystal's own lattice, bare. What changes is the phase and its face."], "method": "Plane-wave PAW DFT in VASP 6.6.1, with static nuclei and a 600 eV cutoff, on a neutral periodic film of Zr10Hf10O40 with 14 Å of vacuum and a dipole correction. It was cut from the crystal's r²SCAN+rVV10 structure (indexed on a cell of 5.107, 5.209 and 5.268 Å at 90.0°, 99.2° and 90.0°), with a face of 6.726 × 7.295 Å at 63.6°. Hf and Zr fill alternate planes, which cross the film. Energies are on a 1×2 k-mesh that is shifted off Γ. Levels are on a 2×2 one with Γ, which can miss a band's edge, and so are HSE06's energies, as differences from r²SCAN+rVV10's. One-shot HSE06 is HSE06's energy and levels on r²SCAN+rVV10's orbitals, without self-consistency. There is no vibrational energy, substrate or electrode. The learned potential PET-MAD, with an electrostatic term of ours, relaxed 512 arrangements of a face on 1 cut between the layers of cations, with the inside held, and then 10 whole films. It also relaxed 3 starts made from the forms that like films take at another thickness or strain, in a smaller cell or in a like compound, or from its own with Hf and Zr exchanged. With steps from PET-MAD, r²SCAN+rVV10 relaxed 1 structure. No larger cell was searched, and no other phase unless this film or a like one fell into it. Every atom was free, with no symmetry. The other functionals' values are single points on that structure and on its crystal's. By our own marks, a film keeps its phase if at most a twentieth of its middle layers' bonds break, as few are new, and as vectors they lie within 0.42 Å of the crystal's on average. A bond that moves by over 1.2 Å counts as broken.", "known_errors": ["r²SCAN+rVV10's bare surface energies, as means over Wulff shapes, against 17 measured on oxides, nearly all by calorimetry on powders: 28% off on average (our mark is 25%), and 7 are too large in size; the changes between them are 79% off (mark 50%), and 37 of 49 go the right way. This missed our marks. The measurements disagree too: monoclinic ZrO2 has 3.45 J/m² by its heat of solution (Radha et al., 2009), and 1.93 by that of adsorbing water (Drazin and Castro, 2015).", "r²SCAN+rVV10's shifts of the outer atoms, against 18 from diffraction on TiO2, Al2O3, MgO and ZnO: 64% off on average (our mark is 40%), and 12 are too large in size; 16 of 18 have the right sign. This missed our marks.", "The crystals' ionisation energies in HSE06, one-shot or self-consistent, against 9 from photoemission on oxides and GaN: 7% off on average (our mark is 10%), and 3 are too large in size; the changes between them are 71% off (mark 50%), and 24 of 27 go the right way. This missed our marks.", "A search with twice the effort, from another seed, found a lower form, by over 0.02 J/m², in 0 of 40 bare films that keep their phase. The largest gain was 0.00 J/m², or 0% of their mean surface energy.", "The records give the forms so found, but a film with no such start may have missed as much.", "In PBEsol, Quantum ESPRESSO's energies for each area differ from VASP's by 1.1% on average, in 82 of our bare films.", "On average over the 306 of our bare Hf0.5Zr0.5O2 films that had both, one-shot HSE06 differs from self-consistent HSE06 by 0.2% in the energy for each area, +0.05 eV (+0.6%) in the ionisation energy and +0.13 eV (+2.4%) in the gap."], "thickness_at_the_crystal's_density_nm": 1.57, "r²SCAN+rVV10_phase": "Of the 50 bonds that its middle has as cut, it has broken 0, and it has made 0 new. As vectors they lie 0.03 Å from the crystal's. The coordination there is 6.7. So it keeps its phase.", "energies": {"about": "The film's energy over that of its crystal, for the area of its two faces, so it's their mean.", "surface_energy_J_per_m2": {"r²SCAN+rVV10": 1.429, "r²SCAN": 1.196, "PBEsol": 1.127, "LDA": 1.342, "one-shot HSE06": 1.082, "spread_as_percent_of_the_main_value": 24}, "the_compound's_usual_phase": "monoclinic (P2₁/c)", "the_film's_energy_over_that_phase's_crystal_meV_per_cation": {"r²SCAN+rVV10": 392.1, "r²SCAN": 328.3, "PBEsol": 309.2, "LDA": 368.2, "one-shot HSE06": 297.0}}, "r²SCAN+rVV10_stress": {"about": "The film's stress beyond its crystal's, as the mean of its two faces. It's positive where a face would shrink, and x is along the cell's first axis.", "surface_stress_N_per_m": {"xx": 3.76, "yy": 2.26, "xy": 0.13}}, "levels_eV": {"the_top's_vacuum_over_the_bottom's": {"r²SCAN+rVV10": 0.0, "r²SCAN": 0.0, "PBEsol": 0.0, "LDA": 0.0}, "about_the_edges": "Against the vacuum beside each face. The film's own edges are its last filled and first empty levels, wherever in the film they lie. The crystal's edges are those of the bulk, placed by the mean potential at the middle layers' cations, so they leave out surface states and confinement.", "the_film's_own_edges": {"r²SCAN+rVV10": {"top": {"ionisation_energy": 6.83, "electron_affinity": 2.85}, "bottom": {"ionisation_energy": 6.83, "electron_affinity": 2.85}, "gap": 3.98}, "one-shot HSE06": {"top": {"ionisation_energy": 7.58, "electron_affinity": 2.4}, "bottom": {"ionisation_energy": 7.58, "electron_affinity": 2.4}, "gap": 5.18}}, "the_crystal's_edges": {"r²SCAN+rVV10": {"top": {"ionisation_energy": 7.21, "electron_affinity": 2.94}, "bottom": {"ionisation_energy": 7.21, "electron_affinity": 2.95}, "gap": 4.27}, "one-shot HSE06": {"top": {"ionisation_energy": 7.94, "electron_affinity": 2.5}, "bottom": {"ionisation_energy": 7.94, "electron_affinity": 2.5}, "gap": 5.44}}}, "r²SCAN+rVV10_structure": {"about": "Coordinations are Hoppe's effective ones, with their weighted bond lengths. An anion's charge is Bader's, with its hydrogens'. A face's anions are those down to 1.2 Å under its outer layer of cations.", "space_group_within_0.05_A": "P1", "its_cut_leaves_two_like_faces": true, "the_crystal": {"coordination": 6.7, "bond_A": 2.134, "bader_charge_e": 2.67, "anions": ["4 O on 3 cations at 2.09 Å, -1.31 e", "4 O on 4 cations at 2.20 Å, -1.36 e"]}, "layers_of_cations_from_the_top": {"coordination": [5.8, 6.8, 6.7, 6.8, 5.8], "bond_A": [2.114, 2.134, 2.133, 2.134, 2.114], "bader_charge_e": [2.63, 2.67, 2.67, 2.67, 2.63]}, "spacings_between_them_A": [3.166, 3.153, 3.152, 3.16], "their_changes_from_the_crystal's_percent": [0.6, 0.2, 0.2, 0.4], "each_face's_anions_and_any_foreign_ones_inside": {"top": ["1 O on 2 cations at 1.97 Å, -1.21 e", "4 O on 3 cations at 2.14 Å, -1.33 e", "2 O on 4 cations at 2.19 Å, -1.36 e"], "bottom": ["1 O on 2 cations at 1.98 Å, -1.21 e", "4 O on 3 cations at 2.14 Å, -1.33 e", "2 O on 4 cations at 2.19 Å, -1.36 e"]}, "cell_A": [[6.726, 0.0, 0.0], [3.239, 6.537, 0.0], [0.0, 0.0, 29.1]], "fractional_positions": {"O": "0.7748 0.2185 0.7592; 0.1575 0.3510 0.7445; 0.6835 0.8671 0.7406; 0.3931 0.5274 0.7267; 0.1255 0.8916 0.7201; 0.7969 0.5389 0.6925; 0.3528 0.0627 0.6853; 0.7051 0.1880 0.6732; 0.0925 0.6046 0.6519; 0.4541 0.7169 0.6389; 0.0048 0.2432 0.6308; 0.6958 0.8874 0.6148; 0.4172 0.2662 0.5999; 0.0985 0.9124 0.5854; 0.6574 0.4393 0.5786; 0.0184 0.5551 0.5658; 0.3986 0.9604 0.5423; 0.7577 0.0877 0.5298; 0.3134 0.6122 0.5223; 0.0001 0.2577 0.5069; 0.7239 0.6317 0.4919; 0.4019 0.2823 0.4772; 0.9640 0.8045 0.4704; 0.3187 0.9274 0.4568; 0.7012 0.3301 0.4337; 0.0644 0.4529 0.4217; 0.6169 0.9814 0.4140; 0.3073 0.6234 0.3992; 0.0279 0.0014 0.3835; 0.7102 0.6505 0.3687; 0.2680 0.1746 0.3613; 0.6240 0.2857 0.3479; 0.0164 0.6926 0.3263; 0.3687 0.8273 0.3144; 0.9205 0.3534 0.3075; 0.6024 0.9942 0.2818; 0.3344 0.3551 0.2705; 0.0263 0.0276 0.2597; 0.5670 0.5370 0.2561; 0.9423 0.6668 0.2408", "Hf": "0.5193 0.2049 0.7279; 0.4746 0.7587 0.7093; 0.8164 0.5752 0.6201; 0.7728 0.1278 0.6049; 0.1188 0.9476 0.5114; 0.0765 0.4977 0.4969; 0.4216 0.3147 0.4039; 0.3849 0.8606 0.3877; 0.7331 0.6807 0.2905; 0.6857 0.2393 0.2807", "Zr": "0.0356 0.6497 0.7198; 0.9823 0.2085 0.7108; 0.3333 0.0326 0.6118; 0.2974 0.5771 0.5958; 0.6430 0.3948 0.5027; 0.5998 0.9445 0.4882; 0.9471 0.7643 0.3944; 0.9039 0.3162 0.3799; 0.2453 0.1311 0.2898; 0.1968 0.6815 0.2705"}}, "run_times": ["a crystal's r²SCAN+rVV10 relaxation in VASP, with steps from PET-MAD (12 atoms): 255 s on 16 vCPUs (AMD EPYC).", "a search of the faces with the learned potential PET-MAD, 2 runs (60 atoms): 226 to 388 s each on 16 vCPUs (Intel Xeon).", "a film's r²SCAN+rVV10 relaxation in VASP, with steps from PET-MAD (60 atoms): 659 s on 16 vCPUs (AMD EPYC).", "relaxations with the learned potential PET-MAD (60 atoms): 37 s on 8 vCPUs (Intel Xeon).", "a film's single points in VASP, in r²SCAN+rVV10, r²SCAN, PBEsol and the LDA, with Bader's charges by critic2 (60 atoms): 1,228 s on 16 vCPUs (AMD EPYC).", "a film's one-shot HSE06 single point in VASP, after one in r²SCAN+rVV10 (60 atoms): 1,235 s on 16 vCPUs (Intel Xeon).", "a crystal's single points in VASP, in r²SCAN+rVV10, r²SCAN, PBEsol and the LDA, with Bader's charges by critic2 (12 atoms): 233 s on 8 vCPUs (AMD EPYC).", "a crystal's one-shot HSE06 single point in VASP, after one in r²SCAN+rVV10, 2 runs (12 atoms): 210 to 269 s each on 8 vCPUs (AMD EPYC).", "a crystal's single points in VASP, in r²SCAN+rVV10, r²SCAN, PBEsol and the LDA, with Bader's charges by critic2 (12 atoms): 322 s on 16 vCPUs (AMD EPYC)."]}